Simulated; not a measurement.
{"formula": "KGaSi3O8", "space_group": "P-1", "property": "relaxed structure and formation energy", "method": {"name": "r²SCAN", "program": "dft", "known_error": "On oxides and halides in our tests, it missed measured formation enthalpies by 0.07 eV per atom and volumes by 1% on average. Its competing phases and elements may have used any of our builds. Put on one zero, their energies agreed within 0.13 meV per atom in nine of ten, but about one magnetic run in fifty ended in another state."}, "notes": ["A learned potential took the relaxation's first steps, and DFT finished it. No distortion of lower symmetry was looked for, except any that an order of spins or orbitals brings, so the crystal may be unstable against one.", "The hull is built from a list of measured and predicted phases of these elements, in the same method. Most of those were relaxed by a learned potential and then loosely by DFT, which in a few left the potential's cell as it was.", "A label such as Si1 counts that element's sites, in the structure's order.", "The formation energy is relative to bcc K, α-Ga, diamond Si and O₂ molecules.", "Our list of phases has no other structure of this formula, so none was compared.", "The gap in r²SCAN is typically 20 to 30% too narrow, by our tests."], "values": {"formation_energy_eV_per_atom": -2.795, "energy_above_hull_meV_per_atom": 0, "cohesive_energy_eV_per_atom": 5.9, "band_gap_eV": 5.32, "gap_is_direct": false, "least_direct_gap_eV": 5.38, "density_g_per_cm3": 2.87, "volume_Å3_per_atom": 14.28, "magnetic_order": "none", "dimensions_of_bonding": 3, "is_polar": false, "nearest_neighbours_Å": {"Si–O": 1.59, "Ga–O": 1.81, "K–O": 2.81}, "neighbours": {"K": "10 O at 2.81 to 3.46 Å [1 more O at 3.95 Å]", "Ga": "4 O (1 at 1.81, 2 at 1.82 and 1 at 1.83 Å) [GaO₄ tetrahedron, angles 102 to 116°]", "Si1, Si2 and Si3": "4 O at 1.59 to 1.64 Å [SiO₄ tetrahedron, angles 104 to 114°]", "O1": "1 Si at 1.60 Å, 1 Ga at 1.83 Å (Si–O–Ga 140°) and 2 K at 2.85 and 2.88 Å", "O2, O3 and O7": "1 Si at 1.59 to 1.61 Å, 1 Ga at 1.81 to 1.82 Å (Si–O–Ga 127 to 146°) and 1 K at 2.81 to 2.84 Å", "O4 and O8": "2 Si at 1.61 to 1.63 Å (146 to 159° apart) and 1 K at 3.09 to 3.34 Å", "O5": "2 Si at 1.63 Å (133° apart) and 1 K at 3.44 Å", "O6": "2 Si at 1.63 and 1.64 Å (139° apart) and 2 K at 2.81 and 3.46 Å"}, "shortest_distances_of_other_pairs_Å": {"Si–Si": 2.99, "Ga–Si": 3.06, "K–Si": 3.5, "K–Ga": 3.58}, "lowest_mixture_of_other_formulas": [{"formula": "KGaSi2O6", "space_group": "I4_1/a", "share_of_atoms": 0.769, "formation_energy_eV_per_atom": -2.707, "structure_is_by_analogy": true}, {"formula": "SiO2", "space_group": "P3_221", "share_of_atoms": 0.231, "formation_energy_eV_per_atom": -3.021, "structure_is_from": "the Materials Project"}], "energy_above_that_mixture_meV_per_atom": -15}, "structure": {"cell": {"a": 7.299, "b": 7.658, "c": 8.026, "alpha": 113.03, "beta": 104.66, "gamma": 103.25}, "sites": [["K", "2i", 0.1384, 0.2907, 0.271], ["Ga", "2i", 0.2123, 0.8249, 0.2003], ["Si", "2i", 0.24, 0.1903, 0.8273], ["Si", "2i", 0.3338, 0.5933, 0.8318], ["Si", "2i", 0.355, 0.8167, 0.5892], ["O", "2i", 0.0289, 0.1353, 0.8554], ["O", "2i", 0.2052, 0.6747, 0.9571], ["O", "2i", 0.253, 0.7043, 0.3536], ["O", "2i", 0.2548, 0.9819, 0.6821], ["O", "2i", 0.2666, 0.3464, 0.7365], ["O", "2i", 0.2853, 0.6322, 0.6428], ["O", "2i", 0.4012, 0.0834, 0.3211], ["O", "2i", 0.4215, 0.2984, 0.0434]], "relaxed_in": "r²SCAN", "before_relaxation": {"source": "a guess, made by putting other elements into another crystal's structure, and relaxing or resizing it with learned potentials", "space_group": "P-1", "cell": {"a": 7.296, "b": 7.654, "c": 8.025, "alpha": 112.74, "beta": 104.54, "gamma": 103.37}, "sites": [["K", "2i", 0.1364, 0.2922, 0.2709], ["Ga", "2i", 0.2121, 0.8266, 0.2019], ["Si", "2i", 0.2403, 0.1899, 0.8279], ["Si", "2i", 0.3342, 0.5943, 0.8338], ["Si", "2i", 0.355, 0.8168, 0.5898], ["O", "2i", 0.0285, 0.1323, 0.8551], ["O", "2i", 0.2057, 0.6746, 0.9597], ["O", "2i", 0.2505, 0.7051, 0.355], ["O", "2i", 0.2571, 0.9837, 0.6832], ["O", "2i", 0.2674, 0.3476, 0.7389], ["O", "2i", 0.2841, 0.6334, 0.645], ["O", "2i", 0.4015, 0.0851, 0.323], ["O", "2i", 0.4211, 0.2971, 0.0434]]}}, "notes_on_the_results": {"notes": ["Through its 4 O, Ga shares corners with 4 Si. Through their 4 O, Si1 and Si2 each share corners with 1 Ga and 3 Si (Si–O–Si 133 to 159°). Through its 4 O, Si3 shares corners with 2 Ga and 2 Si (Si–O–Si 139 to 159°). That count leaves out K.", "The relaxed crystal is itself among the listed phases, one built by analogy with a form of KAlSi₃O₈.", "No moments survive from a start with parallel spins.", "The band gap is indirect, from the zone-boundary point k = (0.5, 0, −0.5) to Γ. The least direct gap lies at Γ. Here k is in the reciprocal axes of the conventional cell."]}, "run_times": {"relaxation_and_ground_state": ["The learned potential PET-MAD, first guess at the structure, which DFT may not use (26 atoms): 14 s on 4 vCPUs (AMD EPYC).", "r²SCAN single point, 2 runs (26 atoms): 6 s (36 k-points, spin-polarised) and 11 s (120 k-points) on 16 vCPUs (AMD EPYC).", "r²SCAN relaxation (26 atoms, 36 k-points, 4 steps): 6 s on 16 vCPUs (AMD EPYC).", "r²SCAN single point with band energies, 2 runs (26 atoms, 36 k-points): 7 s (bands at 29 k-points) and 18 s (bands at 124 k-points) on 16 vCPUs (AMD EPYC).", "Together these used 14 vCPU-minutes."]}}